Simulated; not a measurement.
{"series": "Adatoms on Ni(111) under 3% of biaxial compression", "what_changes": "the adatom", "about": "These values are gathered from the members' own records, and the series may have further members that aren't given here. A pair of members is compared in the methods that have both. The methods disagree on it if two put it in opposite orders, each by more than any stated margin, and it's otherwise too close to tell if one is within that margin. Signs are counted likewise. A percentage is null where the mean size is within the margin. Agreement between methods doesn't show that they're right.", "quantities": [{"quantity": "barrier for hopping, in the easiest direction, in eV", "methods_and_checks": ["Plane-wave PAW in the DFT code. Sites and paths were searched on a learned potential that was corrected to each member's first method, and were converged in every semilocal one, while any hybrid's values are single points. A barrier for hopping is the highest saddle on the lowest route that was found from the adatom's lowest site to a copy of it, less that site's energy. On flat faces, mostly of metals, r²SCAN+rVV10's barriers have a median error of 26% against 87 measurements, which misses our mark of 20%. No strained, capped, alloyed or partly covered metal was among them."], "members": [{"member": "Al", "RPBE": 0.045, "r²SCAN+rVV10": 0.06}, {"member": "Ti", "RPBE": 0.09, "r²SCAN+rVV10": 0.077}, {"member": "Mn", "RPBE": 0.041, "r²SCAN+rVV10": 0.056}, {"member": "Co", "RPBE": 0.075, "r²SCAN+rVV10": 0.055}, {"member": "Ni", "RPBE": 0.081, "r²SCAN+rVV10": 0.098}, {"member": "Cu", "RPBE": 0.05, "r²SCAN+rVV10": 0.064}, {"member": "Ru", "RPBE": 0.037, "r²SCAN+rVV10": 0.042}, {"member": "Ag", "RPBE": 0.032, "r²SCAN+rVV10": 0.042}, {"member": "Ta", "RPBE": 0.094, "r²SCAN+rVV10": 0.079}, {"member": "Ir", "RPBE": 0.024, "r²SCAN+rVV10": 0.036}, {"member": "Pt", "RPBE": 0.058, "r²SCAN+rVV10": 0.084}, {"member": "Au", "RPBE": 0.06, "r²SCAN+rVV10": 0.075}], "agreement": {"margin": 0.02, "r²SCAN+rVV10 against RPBE": {"on_each_member's_sign": {"agree": 12, "disagree": 0}, "on_each_pair's_order": {"agree": 23, "disagree": 0, "too_close_to_tell": 43}, "mean_difference": 0.00675, "mean_absolute_difference_as_percent_of_the_mean_size": 25.8, "mean_absolute_difference_in_changes_between_members_as_percent_of_their_mean_size": 58.0}}}, {"quantity": "adsorption energy, in eV", "methods_and_checks": ["Plane-wave PAW in the DFT code. Sites and paths were searched on a learned potential that was corrected to each member's first method, and were converged in every semilocal one, while any hybrid's values are single points. An adsorption energy is from the clean slab and the free atom, and is negative where the atom binds. Against 26 measured adsorption energies of metal atoms, nearly all on metals, r²SCAN+rVV10's median error is 26% (0.53 eV; always guessing the measured median gives 15%), and it binds too strongly in 21. That misses our mark of 10%."], "members": [{"member": "Al", "RPBE": -3.456, "r²SCAN+rVV10": -4.057}, {"member": "Ti", "RPBE": -4.895, "r²SCAN+rVV10": -4.85}, {"member": "Mn", "RPBE": -2.921, "r²SCAN+rVV10": -3.401}, {"member": "Co", "RPBE": -3.073, "r²SCAN+rVV10": -3.615}, {"member": "Ni", "RPBE": -3.118, "r²SCAN+rVV10": -3.579}, {"member": "Cu", "RPBE": -2.52, "r²SCAN+rVV10": -3.31}, {"member": "Ru", "RPBE": -3.904, "r²SCAN+rVV10": -4.514}, {"member": "Ag", "RPBE": -1.964, "r²SCAN+rVV10": -2.773}, {"member": "Ta", "RPBE": -5.854, "r²SCAN+rVV10": -6.361}, {"member": "Ir", "RPBE": -4.383, "r²SCAN+rVV10": -5.063}, {"member": "Pt", "RPBE": -4.04, "r²SCAN+rVV10": -5.005}, {"member": "Au", "RPBE": -2.474, "r²SCAN+rVV10": -3.489}], "agreement": {"margin": 0.02, "r²SCAN+rVV10 against RPBE": {"on_each_member's_sign": {"agree": 12, "disagree": 0}, "on_each_pair's_order": {"agree": 61, "disagree": 5}, "mean_difference": -0.618, "mean_absolute_difference_as_percent_of_the_mean_size": 17.6, "mean_absolute_difference_in_changes_between_members_as_percent_of_their_mean_size": 23.6}}}]}